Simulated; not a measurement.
{"formula": "RbMnF3", "space_group": "Pm-3m", "property": "lattice thermal conductivity", "of": {"temperature_K": 600}, "method": {"name": "the phonons' Boltzmann equation with three-phonon, four-phonon and isotope scattering but none by spins, and wave-like tunnelling between branches, on forces from r²SCAN+U", "program": "The DFT code, phono3py 4.13 and FourPhonon 1.3, with our own scripts for the force constants", "known_error": "In our tests near 300 K, some in PBEsol, crystals that were too anharmonic for this method or had imaginary modes came out at 0.3 to 4 times the measured value."}, "notes": ["The crystal is taken as perfectly ordered, and any mixing of its elements on one kind of site, as in a solid solution, would usually lower the conductivity, and greatly if their masses differ widely.", "The forces are those of the antiferromagnetic state that was calculated, at 0 K. Heat that the spins carry is left out, and so is their scattering of phonons. That scattering would lower the lattice's part, above all where the spins are disordered. In our test at 300 K, MnF₂, MnO and MnTe, and NiO and Fe₂O₃ with a U, came out at 0.7 to 1.4 times their measured conductivities, but Cr₂O₃ at 3.4 times.", "Wavevectors q are in the reciprocal axes of the conventional cell.", "The remaining notes are on the crystal's structure and ground state.", "In our tests on five chlorides and bromides, the gap in r²SCAN with a U was up to 1.5 eV too narrow. We have tested no fluoride, whose gap may be several eV too narrow.", "r²SCAN+U can choose the wrong magnetic order, or give one to a crystal that really has none."], "caution": "Some of these results are doubtful; see the notes after them.", "values": {"conductivity_W_per_m_K": null}, "structure": {"cell": {"a": 4.244}, "sites": [["Rb", "1a", 0, 0, 0], ["Mn", "1b", 0.5, 0.5, 0.5], ["F", "3c", 0, 0.5, 0.5]], "relaxed_in": "r²SCAN+U (U = 1.7 eV on Mn)", "starting_structure": "a calculated one from the Materials Project"}, "ground_state": {"method": "r²SCAN+U", "program": "dft", "energy_above_hull_meV_per_atom": 0, "magnetic_order": "antiferromagnetic"}, "notes_on_the_results": {"notes": ["The conductivity isn't settled, since in displacements as large as thermal motion's at 600 K the cubic forces are 36.3% of the harmonic ones, and we trust force constants of the lattice at rest only up to 30%. The fitted force constants give no imaginary phonon.", "Its phonons' widths are on average 13.0% of their frequencies, where we trust this perturbation theory only up to 8%. Without four-phonon scattering, whose calculated rates are unsure once they are so high, the mean width would be 7.2%. The solution itself came to 1.39 W/(m K), as a mean over directions. That and the figures below may be far off, and count as no values. In our tests, crystals that were too anharmonic mostly came out at 0.4 to 0.9 times their measured conductivities, but CuI at 4 times. The force constants were fitted to the forces in 46 randomly displaced supercells, with Born charges found by perturbation theory with PBEsol+U, on the crystal as relaxed in that, with a U of 3.9 eV on Mn.", "The heat capacity is 2.65 MJ/(m³ K). In displacements as large as classical thermal motion's, the cubic forces are 36% of the harmonic ones. The strongest bonds set that figure, which says little of a loosely held atom. Over all the modes, most of which carry little heat, the phonons' widths are on average 13.0% of their frequencies, and would be 7.2% without four-phonon scattering. Four-phonon collisions make 31% of the scattering of those that carry the heat.", "Half of the heat is carried by phonons below 108 cm⁻¹, and nine tenths below 274, in a spectrum that reaches 486. Half is carried by free paths of over 1.2 nm, in modes that hold 5.3% of the heat capacity. Half is carried by phonons that are faster than 2.4 km/s, and half by those that live longer than 0.47 ps. These medians follow whichever modes still carry the heat, so more scattering can raise them.", "By frequency, in steps of 50 cm⁻¹ from zero, the shares of the heat are 30, 19, 13, 12, 14, 5 and 4%, with 4% above 350. By branch, counted from the lowest at each wavevector, the first 6 carry 16, 16, 17, 2, 4 and 5%, and the other 9 together 41%.", "These are the 8 modes with the largest shares of the heat on this mesh of 2,197 wavevectors, each with its number of equivalent wavevectors, its frequency, speed and lifetime, and their joint share: branch 3 at q = (1/13, 0, 0), ×6, 31 cm⁻¹, 4.9 km/s, 7.5 ps, 4.8%; branch 3 at q = (1/13, 1/13, 0), ×12, 42 cm⁻¹, 4.6 km/s, 4.0 ps, 3.9%; branch 2 at q = (1/13, 1/13, 0), ×12, 25 cm⁻¹, 2.8 km/s, 7.6 ps, 2.7%; branch 1 at q = (1/13, 1/13, 0), ×12, 22 cm⁻¹, 2.6 km/s, 8.3 ps, 2.5%; branch 1 at q = (1/13, 0, 0), ×6, 16 cm⁻¹, 2.6 km/s, 13 ps, 2.2%; branch 2 at q = (1/13, 0, 0), ×6, 16 cm⁻¹, 2.6 km/s, 13 ps, 2.2%; branch 3 at q = (2/13, 1/13, 0), ×24, 63 cm⁻¹, 3.7 km/s, 1.9 ps, 1.9%; branch 3 at q = (1/13, 1/13, 1/13), ×8, 51 cm⁻¹, 4.4 km/s, 3.6 ps, 1.9%. The modes nearest Γ also stand for the longer waves that the mesh misses, so their shares, and those of the lowest frequencies, depend on the mesh. The four-phonon rates are sampled at random, so the lifetime and share of a mode that is scattered mostly that way can be far off.", "It would be 44% higher without four-phonon scattering, the same with one isotope of each element, and the same by relaxation times. Tunnelling between modes gives 26% of it, or 0.36 W/(m K), which is left out of the shares of the heat above. Our own correction for the longest sound waves, which phono3py's mesh samples poorly, gives 6% of the conductivity. In grains of 100 nm, whose walls scatter every phonon, it is 1.32 W/(m K), or 95% as much. That includes 0.36 W/(m K) of tunnelling, which was calculated again with the walls' scattering added to the modes' widths. Of the heat in those grains, tunnelling aside, half is carried below 119 cm⁻¹ and nine tenths below 278, and the lowest three branches carry 45%. Tunnelling isn't calculated again for the mean values without four-phonon scattering and with one isotope of each element, but is held at 0.36 W/(m K).", "By the fitted force constants, the lowest optical mode at Γ is 106 cm⁻¹, with 57% of its kinetic energy on Rb, 23% on F and 20% on Mn; and the lowest mode of the waves that double the cell, at X, is 77 cm⁻¹, moving the atoms mostly across the wavevector, with 99% of its kinetic energy on Rb. A mode can be low because its atoms are heavy, so these shares needn't show which atom is held most loosely.", "At 600 K its phonons are strongly damped. Heat then also shifts their frequencies, which is left out, and can change the value by a third or more.", "A separate calculation of its harmonic spectrum, by frozen waves, found no imaginary mode at its own wavevectors."]}, "run_times": {"this_property": ["Drawing of randomly displaced supercells: 1 s on 4 vCPUs (AMD EPYC).", "r²SCAN+U single point, 34 runs (spin-polarised): from 10 s (50 atoms, 4 k-points) to 24 s (50 atoms, 2×2×2 k-mesh) on 16 vCPUs (AMD EPYC), summing to 8.2 min.", "r²SCAN+U single point, 16 runs (spin-polarised): from 21 s to 26 s (both of those: 40 atoms, 4 k-points) on 4 vCPUs (AMD EPYC), summing to 6.6 min.", "PBEsol+U single point, 2 runs (10 atoms, spin-polarised): 6 s (4×4×4 k-mesh) and 8 s (7×7×7 k-mesh) on 4 vCPUs (AMD EPYC).", "PBEsol+U relaxation (10 atoms, 4×4×4 k-mesh, spin-polarised, 5 steps): 10 s on 4 vCPUs (AMD EPYC).", "PBEsol+U single point with band energies, 2 runs (10 atoms, 7×7×7 k-mesh, spin-polarised): 9 s (bands at 12 k-points) and 11 s (bands at 33 k-points) on 4 vCPUs (AMD EPYC).", "PBEsol+U DFPT permittivity and Born charges with their ground state (10 atoms, 4×4×4 k-mesh, spin-polarised): 33 s on 4 vCPUs (AMD EPYC).", "phono3py and FourPhonon, phonon Boltzmann transport with three-phonon scattering and randomly sampled four-phonon processes, after a fit of force constants to given forces (5 atoms, 2,197 three-phonon q-points): 72 s on 16 vCPUs (Intel Xeon).", "Together these used 3.0 vCPU-hours."]}}